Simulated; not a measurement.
{"formula": "Zr2CS", "space_group": "P6_3/mmc", "property": "core-level shift in X-ray photoemission", "of": {"line": "Zr 3d", "reference": "zirconium, in space group 194"}, "method": {"name": "r²SCAN without spin–orbit coupling, with a core electron lifted to the Fermi level on one atom in a supercell of 72 atoms, and the valence electrons relaxed (ΔSCF). Our own script subtracts the reference crystal's result", "program": "VASP 6.6.1", "known_error": "In our tests on 43 lines of metals it missed the measured shifts by 0.3 eV on average, and Pd's and Pt's in intermetallics were about 0.6 too high."}, "notes": ["A positive shift is a higher binding energy than the reference's. The initial-state part is from the level's depth in the ground state, and the screening part is positive where the hole is screened less well than in the reference. Satellites, vibrations and surfaces are left out.", "The level's depth is from the crystal's own cell, and the screening part from two runs of the supercell with the same settings, with the hole and without. There the hole's atom is a species of its own, and the others may have softer PAW files.", "The reference was calculated at its measured structure."], "values": {"binding_energy_from_the_fermi_level_eV": 179.5, "binding_energy_shift_eV": 0.7, "initial_state_part_eV": 0.43, "screening_part_eV": 0.27, "counted_from": "the Fermi level", "reference_counted_from": "the Fermi level"}, "structure": {"cell": {"a": 3.427, "c": 12.2}, "sites": [["Zr", "4f", "1/3", "2/3", 0.6003], ["C", "2a", 0, 0, 0], ["S", "2c", "1/3", "2/3", 0.25]], "relaxed_in": "r²SCAN", "starting_structure": "a measured one from the Crystallography Open Database"}, "ground_state": {"method": "r²SCAN", "program": "our DFT code", "energy_above_hull_meV_per_atom": 0, "magnetic_order": "none"}, "run_times": {"this_property": ["VASP, r²SCAN ground state with its core levels, 2 runs: 45 s (2 atoms, 5,733 k-points) and 87 s (8 atoms, 900 k-points) on 16 vCPUs (AMD EPYC).", "VASP, r²SCAN ΔSCF core-level binding energy from a ground state and a core-hole run, 2 runs: 9.2 min (36 atoms, 48 k-points) and 24 min (72 atoms, 3×3×3 k-mesh) on 16 vCPUs (AMD EPYC).", "Together these used 9.3 vCPU-hours.", "Its runs, timed or not, include those on its reference."]}}